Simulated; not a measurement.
{"formula": "Pt3P2", "space_group": "C2/c", "property": "plasma frequency and Fermi velocity", "method": {"name": "r²SCAN", "program": "The DFT code and BoltzTraP2 26.3.1", "known_error": "In our tests on 28 metals, its plasma frequencies missed the measured ones by 13% in the median and were mostly too high, most of all in the magnets Fe and FeSn, at 1.7 and 2.6 times the measured."}, "notes": ["BoltzTraP2 interpolated the bands from 1029 irreducible k-points. The sums over the Fermi surface are at 300 K, without spin–orbit coupling. The plasma frequency is Drude's, unscreened. All electrons are taken to have one mean free path λ, which isn't calculated. Correlations that make electrons heavier are left out."], "structure": {"cell": {"a": 11.488, "b": 5.901, "c": 5.203, "beta": 117.44}, "sites": [["Pt", "4e", 0, 0.0498, 0.25], ["Pt", "8f", 0.1245, 0.4038, 0.6639], ["P", "8f", 0.1537, 0.217, 0.1078]], "relaxed_in": "r²SCAN", "starting_structure": "a calculated one from the Alexandria database"}, "values": {"plasma_frequency_eV": 3.25, "rms_fermi_velocity_1e5_m_per_s": 5.09, "resistivity_times_mean_free_path_1e-16_ohm_m2": 24.7, "lowest_plasma_frequency_eV": 3.0, "highest_plasma_frequency_eV": 3.42, "resistivity_times_mean_free_path_along_best_axis_1e-16_ohm_m2": 22.4, "resistivity_times_mean_free_path_along_worst_axis_1e-16_ohm_m2": 27.6}, "ground_state": {"method": "r²SCAN", "program": "dft", "energy_above_hull_meV_per_atom": 96, "magnetic_order": "none"}, "notes_on_the_results": {"notes": ["The plasma frequency is 3.42 eV at 28° from the normal to the ab plane, 3.33 along b and 3.00 at 9° from [10−1], with a root mean square of 3.25. On their own k-mesh, these sums have 0.24 states per eV and atom at the Fermi level.", "The resistivity times λ is 22.4 × 10⁻¹⁶ Ω m² at 14° from the normal to the ab plane, 24.7 along b and 27.6 at 14° from a, with a harmonic mean of 24.7."]}, "run_times": {"this_property": ["r²SCAN single point with band energies, 5 runs (10 atoms, 300 k-points): from 12 s (bands at 409 k-points) to 17 s (bands at 1,029 k-points) on 16 vCPUs, summing to 70 s.", "BoltzTraP2, band interpolation and Boltzmann transport, 3 runs (10 atoms): from 3 s (4 bands, 139 irreducible k-points) to 6 s (5 bands, 1,029 irreducible k-points) on 4 vCPUs (AMD EPYC), summing to 13 s.", "Together these used 20 vCPU-minutes."]}}